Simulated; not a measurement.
{"material": "amorphous Mg₀.₇Si₀.₃O₁.₃ on GaN", "family": "amorphous insulators on GaN and silicon carbide", "design": {"channel": "GaN", "host": "Mg", "guest": "Si", "share": 0.3, "nitrogen": 0}, "what": "one cell of amorphous Mg₀.₇Si₀.₃O₁.₃", "formula": "Mg38O70Si16", "method": "Quenched from the melt with the learned potential PET-MAD, which also gave the vibrations, and relaxed with its cell in r²SCAN (our DFT code). The gap with vibrations is from one snapshot, so its difference from the gap at rest is noisy. A gap is at Γ. It passes over one filled level for every 20 anions, and up to as many empty ones that are spread over fewer than ten atoms. The optical permittivity is from r²SCAN in VASP.", "check_against_measurements": {"summary": "Barriers for holes were compared with 18 photoemission values from three groups, mostly of simple oxides on GaN. A change of insulator within one group's values was 0.63 eV off, against 1.03 eV for predicting no change, but among the metal oxides alone it was hardly better than predicting no change. Barriers for electrons failed the same check (1.6 eV off, no better than no change), and oxynitrides, the interface's own dipole and the other properties are unchecked.", "properties": {"barrier for holes": {"bar": "missed, with an error in a change of 0.63 eV, where 0.5 was allowed and predicting no change gives 1.03", "least_change_taken_as_resolved": "0.65 eV"}}, "failed": {"barrier for electrons": "an error in a change of 1.63 eV, against a bar of 0.50 and 1.60 for predicting no change"}}, "known_limit": "Against 12 measured cases on GaN and SiC, ten of this method's conduction edges were within about 0.8 eV, as often high as low. MgO's was about 3 eV too low, and that of an oxide of Al and Ti 1.5 eV too high. So a change in the barrier for electrons between insulators was no better than predicting none.", "caveats": ["By our own rule, a cell is partly crystallised if its cations' strongest Bragg peak is over half a perfect crystal's. Glassy ones have 0.15 to 0.4 of it, and some lie between.", "The hybrid's gaps of these glasses can miss those of real films by about 2 eV either way. Silica's is 9.9 eV against a measured 8.9 (Afanas'ev and Stesmans, 2000), and MgO's barriers on GaN are 2.3 eV for holes and 0.1 for electrons, against a measured 1.2 and 2.8 (Supardan and colleagues, 2019)."], "quench_ps": 14.4, "partly_crystallised": false, "density_g_cm3": 2.821, "optical_permittivity_zz": 2.606, "gap_ev": {"r2scan": 4.182, "hse06": 5.239, "dielectric_dependent_pbe0": 7.289, "dielectric_dependent_pbe0_with_vibrations": 6.989}, "cations": {"Mg": {"anions_around": 4.579, "median_bond_angstrom": 2.029}, "Si": {"anions_around": 4.0, "median_bond_angstrom": 1.633}}, "largest_force_left_ev_angstrom": 0.012, "structure_from_learned_potential": {"lattice_angstrom": [[11.37, 0.0, 0.0], [0.0, 11.37, 0.0], [0.0, 0.0, 11.37]], "sites_fractional": [["Si", 0.9418, 0.1113, 0.0491], ["O", 0.3662, 0.2553, 0.6521], ["O", 0.3234, 0.5037, 0.5114], ["O", 0.2662, 0.7377, 0.0026], ["O", 0.9014, 0.1888, 0.4199], ["O", 0.4226, 0.7289, 0.1684], ["O", 0.0946, 0.5417, 0.5971], ["Mg", 0.2936, 0.2873, 0.275], ["O", 0.424, 0.4135, 0.3067], ["Si", 0.8128, 0.7532, 0.6705], ["O", 0.3019, 0.9228, 0.8134], ["O", 0.707, 0.0567, 0.1457], ["O", 0.926, 0.0833, 0.192], ["O", 0.6152, 0.5765, 0.1885], ["Mg", 0.1678, 0.4141, 0.5], ["O", 0.3927, 0.5413, 0.0297], ["Mg", 0.1804, 0.0337, 0.8972], ["Mg", 0.1088, 0.5229, 0.778], ["Si", 0.1188, 0.879, 0.2536], ["Si", 0.8229, 0.3081, 0.395], ["O", 0.1295, 0.2358, 0.2313], ["Mg", 0.0348, 0.373, 0.2253], ["Si", 0.5699, 0.0226, 0.1388], ["Mg", 0.5131, 0.4048, 0.6789], ["Mg", 0.0973, 0.8042, 0.0241], ["Si", 0.9667, 0.5565, 0.0691], ["Mg", 0.8169, 0.7234, 0.9519], ["Si", 0.326, 0.6508, 0.0994], ["O", 0.886, 0.9954, 0.9847], ["Mg", 0.6892, 0.209, 0.0197], ["Mg", 0.7101, 0.5394, 0.5294], ["Mg", 0.3419, 0.57, 0.8646], ["Si", 0.1037, 0.1424, 0.6555], ["O", 0.0815, 0.8912, 0.8749], ["Si", 0.7008, 0.2629, 0.7427], ["Si", 0.7385, 0.8964, 0.4499], ["Mg", 0.1747, 0.8065, 0.7617], ["O", 0.464, 0.6355, 0.3982], ["O", 0.4583, 0.5529, 0.739], ["O", 0.8659, 0.2283, 0.0146], ["Mg", 0.2754, 0.2856, 0.7993], ["O", 0.085, 0.4596, 0.3604], ["Mg", 0.9358, 0.3616, 0.6509], ["O", 0.0026, 0.8231, 0.1927], ["Si", 0.4194, 0.8744, 0.7488], ["O", 0.6621, 0.1755, 0.8481], ["Mg", 0.1961, 0.908, 0.4827], ["O", 0.3712, 0.9222, 0.4098], ["O", 0.7014, 0.664, 0.6558], ["O", 0.2272, 0.6487, 0.7678], ["Mg", 0.57, 0.2573, 0.4766], ["Mg", 0.8388, 0.9257, 0.1423], ["O", 0.8223, 0.8172, 0.7977], ["Mg", 0.1188, 0.6189, 0.299], ["Mg", 0.1979, 0.1021, 0.1373], ["O", 0.6947, 0.2542, 0.3657], ["O", 0.0578, 0.4408, 0.0628], ["O", 0.957, 0.5884, 0.2081], ["O", 0.2329, 0.4315, 0.8691], ["Mg", 0.581, 0.6674, 0.7857], ["O", 0.8112, 0.8538, 0.567], ["O", 0.3397, 0.2955, 0.0929], ["Mg", 0.953, 0.3555, 0.9453], ["Mg", 0.3784, 0.8786, 0.9902], ["O", 0.3161, 0.0709, 0.0082], ["O", 0.4952, 0.9821, 0.6898], ["O", 0.198, 0.7782, 0.3245], ["O", 0.1656, 0.1573, 0.7814], ["Mg", 0.032, 0.13, 0.3215], ["Mg", 0.3343, 0.6288, 0.6338], ["Si", 0.3973, 0.1891, 0.0135], ["O", 0.4353, 0.1319, 0.4659], ["O", 0.5342, 0.025, 0.2804], ["O", 0.5315, 0.9069, 0.0718], ["O", 0.4836, 0.7981, 0.8494], ["Mg", 0.6192, 0.6714, 0.3314], ["O", 0.4183, 0.2297, 0.8793], ["O", 0.0776, 0.1273, 0.0108], ["Mg", 0.8683, 0.7322, 0.2702], ["O", 0.188, 0.9268, 0.1389], ["Mg", 0.6946, 0.4737, 0.9324], ["O", 0.076, 0.2707, 0.5995], ["O", 0.2625, 0.2792, 0.4439], ["Mg", 0.8535, 0.1008, 0.5717], ["O", 0.6779, 0.4018, 0.7737], ["O", 0.9902, 0.6675, 0.9847], ["O", 0.9718, 0.4265, 0.7987], ["Si", 0.0457, 0.6729, 0.5613], ["O", 0.8356, 0.4068, 0.5021], ["Mg", 0.7665, 0.0906, 0.3103], ["O", 0.7186, 0.0359, 0.4786], ["O", 0.8237, 0.2309, 0.6808], ["Mg", 0.7444, 0.4621, 0.1712], ["O", 0.3229, 0.1124, 0.2634], ["O", 0.6379, 0.3706, 0.0629], ["Mg", 0.6056, 0.719, 0.0794], ["O", 0.8452, 0.4913, 0.0268], ["O", 0.811, 0.8968, 0.3275], ["O", 0.8642, 0.3783, 0.2769], ["O", 0.7715, 0.7711, 0.1155], ["O", 0.9948, 0.0491, 0.6619], ["O", 0.1, 0.9775, 0.3567], ["O", 0.2168, 0.0846, 0.5675], ["O", 0.5216, 0.1443, 0.0735], ["Mg", 0.9205, 0.5252, 0.3823], ["Mg", 0.3692, 0.7628, 0.3253], ["O", 0.0024, 0.6758, 0.4259], ["Mg", 0.5064, 0.1386, 0.7593], ["Mg", 0.4976, 0.897, 0.5345], ["O", 0.6646, 0.6405, 0.9296], ["Mg", 0.2352, 0.4323, 0.0417], ["O", 0.2286, 0.5764, 0.1721], ["O", 0.5941, 0.2423, 0.6448], ["Si", 0.3156, 0.191, 0.5364], ["O", 0.9338, 0.68, 0.6524], ["O", 0.5512, 0.4415, 0.5039], ["Si", 0.4365, 0.4967, 0.4242], ["Si", 0.4101, 0.0459, 0.3462], ["Mg", 0.5013, 0.4503, 0.1427], ["O", 0.7697, 0.616, 0.3848], ["O", 0.3941, 0.7948, 0.6299], ["Mg", 0.9324, 0.9508, 0.8242], ["O", 0.133, 0.7859, 0.5882], ["O", 0.6159, 0.8246, 0.4355]]}, "structure_after_r2scan": {"lattice_angstrom": [[11.594, 0.151, -0.006], [0.151, 11.114, -0.206], [-0.006, -0.206, 11.392]], "sites_fractional": [["Si", 0.9478, 0.1117, 0.0522], ["O", 0.3676, 0.269, 0.651], ["O", 0.3223, 0.5098, 0.5016], ["O", 0.262, 0.7254, 0.9902], ["O", 0.9003, 0.1889, 0.4218], ["O", 0.401, 0.7425, 0.1606], ["O", 0.0834, 0.5426, 0.5933], ["Mg", 0.2962, 0.2869, 0.2744], ["O", 0.4248, 0.4175, 0.2999], ["Si", 0.8046, 0.7638, 0.671], ["O", 0.2863, 0.9321, 0.7809], ["O", 0.7106, 0.0591, 0.1491], ["O", 0.9312, 0.0881, 0.1945], ["O", 0.6144, 0.5888, 0.184], ["Mg", 0.168, 0.4179, 0.4954], ["O", 0.3913, 0.5334, 0.0326], ["Mg", 0.183, 0.0327, 0.89], ["Mg", 0.108, 0.5198, 0.7753], ["Si", 0.1154, 0.8797, 0.2591], ["Si", 0.8208, 0.3113, 0.3971], ["O", 0.1328, 0.2361, 0.2325], ["Mg", 0.0322, 0.3727, 0.2205], ["Si", 0.5772, 0.0221, 0.1457], ["Mg", 0.5106, 0.4014, 0.6664], ["Mg", 0.0988, 0.8023, 0.0212], ["Si", 0.9645, 0.5556, 0.0668], ["Mg", 0.8198, 0.7227, 0.9485], ["Si", 0.3177, 0.6469, 0.0954], ["O", 0.8924, 0.9921, 0.9894], ["Mg", 0.6953, 0.2075, 0.0222], ["Mg", 0.7053, 0.545, 0.5278], ["Mg", 0.3335, 0.5741, 0.8672], ["Si", 0.1097, 0.1472, 0.6551], ["O", 0.0835, 0.8892, 0.8754], ["Si", 0.703, 0.2627, 0.7433], ["Si", 0.7349, 0.9074, 0.4535], ["Mg", 0.1716, 0.8054, 0.7548], ["O", 0.463, 0.6424, 0.3912], ["O", 0.4552, 0.5488, 0.7459], ["O", 0.8702, 0.2289, 0.0157], ["Mg", 0.2843, 0.285, 0.8011], ["O", 0.0831, 0.46, 0.3577], ["Mg", 0.9335, 0.3657, 0.6487], ["O", 0.0007, 0.824, 0.1997], ["Si", 0.4103, 0.8757, 0.7465], ["O", 0.6705, 0.1751, 0.849], ["Mg", 0.1904, 0.9109, 0.4879], ["O", 0.3735, 0.9162, 0.4076], ["O", 0.6929, 0.679, 0.655], ["O", 0.2233, 0.6435, 0.759], ["Mg", 0.6002, 0.1881, 0.4831], ["Mg", 0.8492, 0.9244, 0.1426], ["O", 0.8214, 0.8241, 0.8009], ["Mg", 0.1125, 0.6193, 0.2975], ["Mg", 0.2018, 0.0988, 0.1369], ["O", 0.6964, 0.2578, 0.367], ["O", 0.0546, 0.4357, 0.0585], ["O", 0.9549, 0.5855, 0.2071], ["O", 0.2304, 0.4326, 0.871], ["Mg", 0.5728, 0.6704, 0.7877], ["O", 0.8036, 0.8729, 0.575], ["O", 0.3271, 0.2786, 0.0892], ["Mg", 0.9552, 0.3503, 0.9377], ["Mg", 0.3846, 0.8661, 0.0152], ["O", 0.3214, 0.0486, 0.0082], ["O", 0.4961, 0.9739, 0.6892], ["O", 0.1912, 0.7774, 0.3318], ["O", 0.1646, 0.1675, 0.7837], ["Mg", 0.038, 0.1401, 0.3273], ["Mg", 0.3373, 0.6208, 0.6365], ["Si", 0.3962, 0.1719, 0.0136], ["O", 0.4363, 0.1266, 0.4697], ["O", 0.5387, 0.0284, 0.2861], ["O", 0.5443, 0.8983, 0.0823], ["O", 0.4657, 0.8054, 0.856], ["Mg", 0.6175, 0.6768, 0.3327], ["O", 0.4173, 0.2103, 0.8806], ["O", 0.0806, 0.1246, 0.012], ["Mg", 0.8694, 0.7342, 0.2758], ["O", 0.1837, 0.9206, 0.144], ["Mg", 0.6926, 0.4762, 0.9351], ["O", 0.0751, 0.2732, 0.5954], ["O", 0.2653, 0.2791, 0.442], ["Mg", 0.866, 0.0966, 0.5717], ["O", 0.6787, 0.4045, 0.775], ["O", 0.9902, 0.6668, 0.9849], ["O", 0.9713, 0.4302, 0.7979], ["Si", 0.0361, 0.6769, 0.5587], ["O", 0.8348, 0.4129, 0.5049], ["Mg", 0.7826, 0.0945, 0.3063], ["O", 0.7138, 0.0519, 0.4819], ["O", 0.8246, 0.2305, 0.6797], ["Mg", 0.7476, 0.4702, 0.1739], ["O", 0.3266, 0.105, 0.2623], ["O", 0.6423, 0.3731, 0.0659], ["Mg", 0.6202, 0.7268, 0.0787], ["O", 0.8435, 0.4947, 0.0248], ["O", 0.812, 0.9061, 0.3351], ["O", 0.8645, 0.3765, 0.2793], ["O", 0.7808, 0.7703, 0.1164], ["O", 0.0071, 0.0493, 0.6582], ["O", 0.0986, 0.9838, 0.3628], ["O", 0.2246, 0.0897, 0.5696], ["O", 0.5217, 0.1378, 0.0747], ["Mg", 0.9197, 0.5253, 0.3849], ["Mg", 0.3574, 0.7576, 0.3219], ["O", 0.994, 0.6815, 0.4231], ["Mg", 0.5211, 0.129, 0.7662], ["Mg", 0.4915, 0.8777, 0.5339], ["O", 0.6659, 0.6482, 0.9255], ["Mg", 0.2308, 0.4251, 0.041], ["O", 0.2215, 0.5776, 0.1678], ["O", 0.5962, 0.2353, 0.6484], ["Si", 0.3201, 0.1959, 0.5372], ["O", 0.9211, 0.6852, 0.643], ["O", 0.5507, 0.4594, 0.5047], ["Si", 0.439, 0.5011, 0.4209], ["Si", 0.4118, 0.0403, 0.3472], ["Mg", 0.5064, 0.4567, 0.1447], ["O", 0.7668, 0.6158, 0.3809], ["O", 0.3973, 0.7825, 0.6308], ["Mg", 0.9368, 0.9499, 0.8276], ["O", 0.1215, 0.7895, 0.5875], ["O", 0.6198, 0.8317, 0.4353]]}, "run_times": ["r²SCAN and HSE06 on the channel's crystal in our DFT code (4 atoms): 11 s on 16 vCPUs (Intel Xeon).", "melt, quench and vibrations of the glass with PET-MAD, 6 runs (124 atoms): 2,793 to 3,827 s each on 4 vCPUs (AMD EPYC).", "r²SCAN relaxation of the glass in our DFT code, 6 runs (124 atoms): 147 to 289 s each on 16 vCPUs (AMD EPYC, Intel Xeon).", "levels of the glass in our DFT code, once with HSE06 and twice with dielectric-dependent PBE0, 6 runs (124 atoms): 283 to 440 s each on 16 vCPUs (AMD EPYC, Intel Xeon).", "melt and quench of the insulator on the channel with PET-MAD, 10 runs (308 atoms): 787 to 2,483 s each on 16 vCPUs (AMD EPYC, Intel Xeon).", "r²SCAN relaxation of the stack in our DFT code, 10 runs (398 atoms): 310 to 1,416 s each on 16 vCPUs (AMD EPYC, Intel Xeon)."]}